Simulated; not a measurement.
{"formula": "Sn6SiO8", "space_group": "P6_3mc", "property": "elastic stiffness", "method": {"name": "r²SCAN, from the stresses under small strains with the atoms relaxed, at 0 K", "program": "dft", "known_error": "In our tests of r²SCAN on semiconductors and insulators without moments, the bulk modulus was typically 6% from the measured one (167 crystals), and the shear modulus 4%, mostly too high (57)."}, "notes": ["The values leave out spin–orbit coupling.", "The remaining notes are on the crystal's structure and ground state.", "The gap in r²SCAN is typically 20 to 30% too narrow, by our tests."], "caution": "Some of these results are doubtful; see the notes after them.", "structure": {"cell": {"a": 7.321, "c": 11.847}, "sites": [["Sn", "6c", 0.1723, 0.8277, 0], ["Sn", "6c", 0.4941, 0.5059, 0.2424], ["Si", "2b", "1/3", "2/3", 0.499], ["O", "2b", "1/3", "2/3", 0.3601], ["O", "2b", "1/3", "2/3", 0.9782], ["O", "6c", 0.1933, 0.8067, 0.1744], ["O", "6c", 0.4559, 0.5441, 0.546]], "relaxed_in": "r²SCAN", "starting_structure": "a measured one from the Crystallography Open Database"}, "values": {"bulk_modulus_GPa": null, "shear_modulus_GPa": null, "young_modulus_GPa": null, "poisson_ratio": null, "elastically_stable": null, "elastic_constants_GPa": null, "density_g_per_cm3": 5.24}, "ground_state": {"method": "r²SCAN", "program": "dft", "energy_above_hull_meV_per_atom": 45, "magnetic_order": "none"}, "notes_on_the_results": {"notes": ["A strain of about 1% moves atoms by up to 0.24 Å, and that cell ends about 4 meV per atom below the relaxed crystal. So the crystal is unstable, or only a small barrier keeps it from a lower structure, and there are no reliable elastic constants. Atoms of the site Sn2, counting that element's sites in the structure's order, move furthest, one of them roughly along [01−1], under the strain ε₁ = +0.3%, ε₂ = +0.8%, ε₄ = +0.8%, ε₅ = −1.3%, ε₆ = +0.9% (x along a and y in the plane of a and b).", "A linear fit to the stresses all the same gives, in GPa, C₁₁ = 67.9, C₁₂ = 12.8, C₁₃ = 17.5, C₃₃ = 79.4, C₄₄ = 9.1 (atoms relaxed under strains of about 1%, x along a and y in the plane of a and b). Hill's mean of those gives a bulk modulus of 34.4 GPa and a shear modulus of 17.8 GPa. These numbers may be far off, and don't count as results.", "That fit includes the lower structure's stress, so its numbers aren't this crystal's."]}, "run_times": {"this_property": ["r²SCAN relaxation in a fixed cell for the elastic constants, 4 runs (30 atoms, 48 k-points): from 91 s (6 steps) to 10 min (18 steps) on 16 vCPUs, summing to 16 min."]}}